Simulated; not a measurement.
{"formula": "Bi2NiMnO6", "space_group": "R3", "property": "Bader charges", "method": {"name": "r²SCAN+U (U = 2.4 eV on Ni and 1.7 eV on Mn), with Bader's analysis of the density", "program": "our DFT code", "known_error": "In our tests on over 100 crystals, our DFT code's and VASP's mean charges of an element differed by 0.01 e in the median, and by about 0.3 e at most, in perchlorates, where our DFT code's match a calculation with all the electrons."}, "notes": ["A Bader charge is not an oxidation state: in a salt it's usually smaller, and in an alloy it also counts how the atoms share the space.", "Our own script averages the atoms' charges, and gives any maximum of the density on a bond between two like atoms of a non-metal or metalloid to those atoms.", "The values leave out spin–orbit coupling.", "The remaining notes are on the crystal's structure and ground state.", "In our tests on oxides, the gap in r²SCAN with a U missed measured ones by 0.5 eV on average, and was about as often too wide as too narrow.", "r²SCAN+U can choose the wrong magnetic order, or give one to a crystal that really has none."], "caution": "The crystal's structure or ground state is in some doubt; see the notes after the results.", "values": {"mean_charges_e": {"Bi": 1.97, "Ni": 1.36, "Mn": 1.98, "O": -1.21}, "mean_basin_volumes_Å3": {"Bi": 17.0, "Ni": 8.4, "Mn": 6.7, "O": 11.5}}, "structure": {"cell": {"a": 5.507, "c": 13.533}, "sites": [["Bi", "3a", 0, 0, 0], ["Bi", "3a", 0, 0, 0.4987], ["Ni", "3a", 0, 0, 0.2246], ["Mn", "3a", 0, 0, 0.7196], ["O", "9b", 0.1052, 0.336, 0.7921], ["O", "9b", 0.1132, 0.7511, 0.2964]], "relaxed_in": "r²SCAN+U (U = 2.4 eV on Ni and 1.7 eV on Mn)", "starting_structure": "a calculated one from the Open Quantum Materials Database"}, "ground_state": {"method": "r²SCAN+U", "program": "our DFT code", "energy_above_hull_meV_per_atom": 17, "magnetic_order": "ferromagnetic"}, "notes_on_the_results": {"notes": ["The remaining notes are on the crystal's structure and ground state.", "The gap depends on the magnetic order: on the k-points of the final runs in r²SCAN+U, an order with opposed spins at +17.9 meV per Ni or Mn atom has a gap about 0.3 eV wider than the given order's."]}, "run_times": {"this_property": ["Our DFT code, r²SCAN+U single point with Bader charges (10 atoms, 8×8×8 k-mesh, spin-polarised): 38 s on 16 vCPUs (AMD EPYC)."]}}